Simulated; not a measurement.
{"formula": "Sr2ScZrO6", "space_group": "C2/m", "property": "plasma frequency and Fermi velocity", "method": {"name": "r²SCAN", "program": "The DFT code and BoltzTraP2 26.3.1", "known_error": "In our tests on 28 metals, its plasma frequencies missed the measured ones by 13% in the median and were mostly too high, most of all in the magnets Fe and FeSn, at 1.7 and 2.6 times the measured."}, "notes": ["BoltzTraP2 interpolated the bands from 3180 irreducible k-points. The sums over the Fermi surface are at 300 K, without spin–orbit coupling. The plasma frequency is Drude's, unscreened. All electrons are taken to have one mean free path λ, which isn't calculated. Correlations that make electrons heavier are left out.", "These are the figures of the magnetic order that is given, and can change much with that order.", "The remaining notes are on the crystal's structure and ground state.", "r²SCAN can give a metal moments that are too large, or that the real one lacks, and can choose the wrong order."], "caution": "The crystal's structure or ground state is in some doubt; see the notes after the results.", "values": {"plasma_frequency_eV": 1.51, "rms_fermi_velocity_1e5_m_per_s": 1.37, "resistivity_times_mean_free_path_1e-16_ohm_m2": 31.8, "lowest_plasma_frequency_eV": 1.39, "highest_plasma_frequency_eV": 1.59, "resistivity_times_mean_free_path_along_best_axis_1e-16_ohm_m2": 29.5, "resistivity_times_mean_free_path_along_worst_axis_1e-16_ohm_m2": 34.4, "spin_polarisation_of_current_percent": -100}, "structure": {"cell": {"a": 10.032, "b": 5.801, "c": 5.831, "beta": 125.38}, "sites": [["Sr", "4i", 0.2504, 0, 0.7594], ["Sc", "2a", 0, 0, 0], ["Zr", "2d", 0, 0.5, 0.5], ["O", "4i", 0.2504, 0, 0.327], ["O", "8j", 0.0416, 0.2502, 0.7912]], "relaxed_in": "r²SCAN", "starting_structure": "a calculated one from the Alexandria database"}, "ground_state": {"method": "r²SCAN", "program": "dft", "energy_above_hull_meV_per_atom": 87, "magnetic_order": "ferromagnetic"}, "notes_on_the_results": {"notes": ["The plasma frequency is 1.59 eV along b, 1.54 at 6° from c and 1.39 at 6° from the normal to the bc plane, with a root mean square of 1.51.", "The resistivity times λ is 29.5 × 10⁻¹⁶ Ω m² along b, 31.8 at 16° from c and 34.4 at 16° from the normal to the bc plane, with a harmonic mean of 31.8.", "The mean plasma frequency is 0.01 eV for the majority spin and 1.51 eV for the minority spin, which add in squares. In these sums the two spins have 0.00 and 0.64 states per eV and atom. With one relaxation time, the current's spin polarisation is 100%, in favour of the minority spin.", "The remaining notes are on the crystal's structure and ground state.", "The crystal's carriers and moments are those of holes in its anions' p bands. A functional without exact exchange spreads such holes too far, and so can a hybrid on the same symmetric structure. A real crystal would probably trap them, on single anions or in bonds between two, and not be a magnetic metal."]}, "run_times": {"this_property": ["r²SCAN single point with band energies, 11 runs (10 atoms, 9×9×9 k-mesh, spin-polarised): from 23 s (bands at 433 k-points) to 35 s (bands at 795 k-points) on 16 vCPUs (AMD EPYC), summing to 5.5 min.", "BoltzTraP2, band interpolation and Boltzmann transport, 3 runs (10 atoms, 14 bands): from 6 s (150 irreducible k-points) to 10 s (1,098 irreducible k-points) on 4 vCPUs, summing to 23 s.", "BoltzTraP2, band interpolation and Boltzmann transport (10 atoms, 14 bands, 3,180 irreducible k-points): 53 s on 32 vCPUs (AMD EPYC).", "Together these used 2.0 vCPU-hours."]}}